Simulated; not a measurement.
{"material": "amorphous SiO₂/largely crystalline HfO₂ with an oxide layer of 50% In and 50% Li, at 3.6×10¹⁴ cations/cm²", "family": "thinner and thicker dipole layers between amorphous silica and largely crystalline hafnia", "design": {"dopant": "Li", "codopant": "In", "share": 50, "cations": 4}, "added_cations_1e14_per_cm2": {"In": 1.81, "Li": 1.81}, "method": "Learned potentials made this structure. NEP89 quenched the two films, and PET-MAD relaxed them, and then, with every mass set to 25 u, melted the middle of the stack at 5000 K, held it at 3200 K for 4.5 ps, cooled it to 1400 K in 9 ps and then to 100 K, and relaxed it. r²SCAN at 500 eV (PAW, Γ point, dipole correction) then relaxed it for up to 12 steps, towards 0.12 eV/Å. Atoms tagged 0 stayed where the potentials put them, and those tagged 2 moved as one body. The undoped stacks' and crystalline oxides' values were calculated beforehand in the DFT code, with the same PAW files. A threshold shift is the vacuum step of a blank, which is the same stack with a layer of HfO₂, less this stack's. The blank's layer has as many cations as this one. What HSE06 adds to the blank is taken from a blank with eight. No cell was tested for whether bonds still join the silica to the hafnia.", "check_against_measurements": "At this dose the method failed its check. With La, Al and Y, mean shifts from the blank were 0.165 V off, where predicting no shift gives 0.166, though the three came out in the measured order. From the stack with no layer, which wasn't the check's zero, they were 0.05 V off. The measured values were interpolated or scaled from other doses, and the other elements and quantities are unchecked at this one. No measured shift was compared for In. No measured shift was compared for Li.", "limits": "There is no silicon channel, gate metal or fixed charge, and the layer was put at the interface by hand. The potentials have no explicit long-range electrostatics. PET-MAD's energies favour large dipoles more than r²SCAN's do, so it probably exaggerates differences between layers. The slab's free faces can set its gap. The melt's height is fixed by an assumed volume for each oxide, which the added thickness mostly repeats.", "note": "This is one small glass. Its step scatters from glass to glass by 0.6 to 1.2 V, depending on the layer, so only the mean of many is a prediction. A state's shares are as the DFT code divides it among the atoms, and another division would give other shares.", "zero_of_the_shifts": "The blank only adds HfO₂ to HfO₂, which should shift nothing, yet its vacuum step lies 0.21 ± 0.05 V from that of the stack with no layer, for an unknown cause. So the zero of these shifts is unsure by about that much, and those from the blank were mostly more negative than the measured ones.", "threshold_shift_of_all_cells_V": {"mean": -0.477, "standard_error": 0.083, "cells": 128, "mean_from_the_stack_with_no_layer": -0.264}, "r2SCAN": {"vacuum_step_hafnia_less_silica_eV": -1.339, "slab_gap_eV": 3.563, "highest_filled_state_shares": {"O": 0.93, "Si": 0.0, "Hf": 0.05, "Li": 0.03, "In": 0.0}, "lowest_empty_state_shares": {"O": 0.56, "Si": 0.03, "Hf": 0.09, "Li": 0.01, "In": 0.32}, "threshold_shift_V": -0.329, "largest_force_left_eV_per_angstrom": 0.092, "dopants": {"In": {"effective_coordination_number": 4.12, "oxygen_bond_angstrom": 2.06, "share_of_its_oxygens_on_Si": 0.5, "share_of_its_oxygens_on_Hf": 0.62}, "Li": {"effective_coordination_number": 3.77, "oxygen_bond_angstrom": 2.027, "share_of_its_oxygens_on_Si": 0.33, "share_of_its_oxygens_on_Hf": 0.67}}, "Si_O_Si_bridges": 44, "oxygens_on_one_Si": 8, "O_O_bonds": 0}, "structure_from_the_learned_potentials": {"cell_angstrom": [10.5, 10.5, 27.0], "elements": "O O O Si O O Si O O Si Si Si O O Si Si O Si O Si O Si Si Si O O Si O Si O O O Si Si O O Si O O Si O O Si O O O O O O O O O O Si O Si Si O O Si O O O O O O O O Si O O O O O O O Hf Hf Hf Hf Hf Hf O Hf O Hf O O O O Hf O Hf O O O Hf O O Hf O O O O O O Hf Hf O O O O Hf Hf O O O O O O O O O O Hf O O O O O Hf Hf Hf Hf O Hf O Hf O O O O O Hf Li O O O O In In Li", "tags": "10010000100000111011110111110010001010000100001011110011000110000111010121122221211111121222112222112211111121212121211121222121221122221212122111111111", "positions_angstrom": [[2.452, 10.189, 13.094], [1.394, 6.51, 7.284], [8.62, 4.161, 5.027], [0.569, 6.237, 10.593], [8.257, 10.079, 8.566], [5.277, 7.773, 5.498], [3.845, 8.242, 6.066], [9.301, 0.424, 6.465], [5.03, 8.349, 9.96], [4.896, 7.31, 8.777], [1.675, 0.043, 8.652], [8.517, 4.153, 8.155], [9.757, 8.275, 7.198], [2.667, 0.768, 7.615], [8.098, 9.198, 10.047], [6.779, 3.401, 11.076], [5.435, 2.976, 11.902], [6.628, 7.547, 6.352], [4.076, 6.033, 9.43], [2.871, 0.325, 11.673], [3.999, 2.266, 9.754], [8.121, 7.595, 14.681], [4.367, 3.67, 6.069], [5.419, 9.227, 11.252], [9.374, 9.437, 11.023], [9.694, 5.964, 11.443], [8.22, 5.999, 10.676], [0.301, 8.176, 12.892], [2.022, 5.938, 5.902], [6.277, 7.185, 7.919], [6.862, 9.88, 10.851], [3.202, 4.806, 5.935], [3.911, 0.792, 6.605], [8.727, 9.536, 7.116], [6.452, 2.872, 9.516], [3.847, 7.892, 7.67], [9.51, 9.057, 12.612], [3.892, 2.138, 5.647], [4.679, 3.568, 7.659], [0.535, 7.675, 8.005], [0.061, 2.708, 6.195], [7.031, 5.055, 11.338], [7.195, 4.681, 5.697], [7.486, 8.92, 6.285], [1.434, 8.998, 8.248], [0.747, 5.16, 5.185], [9.519, 10.463, 13.435], [3.81, 9.864, 5.824], [0.022, 7.227, 9.449], [7.999, 2.606, 11.767], [5.352, 8.32, 12.554], [2.94, 1.937, 12.098], [7.202, 4.192, 7.235], [10.064, 4.243, 5.846], [7.843, 7.53, 10.185], [2.852, 5.557, 10.4], [5.148, 2.332, 8.587], [7.341, 6.294, 5.636], [0.371, 0.977, 8.451], [3.952, 2.893, 11.257], [2.06, 0.088, 10.266], [2.702, 7.331, 5.312], [9.688, 4.899, 7.298], [8.979, 2.593, 8.271], [5.714, 4.137, 5.219], [1.392, 5.014, 9.811], [3.426, 4.41, 11.353], [8.488, 5.03, 9.438], [9.943, 1.676, 7.32], [2.027, 6.731, 11.265], [5.21, 1.019, 7.601], [4.416, 10.47, 11.358], [9.979, 0.922, 21.973], [9.953, 9.792, 18.305], [10.219, 2.01, 17.77], [1.229, 3.315, 19.957], [2.982, 4.732, 20.439], [1.229, 2.07, 21.545], [8.235, 7.314, 21.548], [9.795, 5.635, 16.687], [6.481, 4.733, 20.438], [8.286, 2.791, 17.865], [1.005, 9.66, 15.941], [8.376, 8.547, 17.784], [9.304, 6.553, 14.976], [10.317, 0.997, 15.984], [6.424, 1.902, 17.938], [8.241, 8.564, 19.966], [4.687, 4.426, 16.184], [1.231, 5.843, 20.158], [9.982, 9.978, 20.451], [1.233, 8.564, 19.965], [1.374, 3.222, 17.769], [10.289, 7.377, 17.543], [9.985, 8.61, 21.928], [2.981, 8.612, 21.921], [8.23, 2.067, 21.543], [2.979, 3.365, 21.914], [5.037, 6.808, 17.056], [6.511, 5.437, 16.605], [9.98, 3.363, 21.919], [4.73, 0.594, 20.155], [8.315, 1.02, 16.657], [7.899, 6.635, 17.462], [6.492, 9.494, 18.157], [2.699, 7.422, 17.65], [4.568, 8.571, 17.835], [3.142, 5.797, 16.571], [4.732, 5.847, 20.15], [4.973, 9.39, 15.989], [6.478, 3.364, 21.909], [4.582, 1.594, 16.255], [2.979, 9.98, 20.447], [6.294, 0.55, 16.279], [2.986, 6.17, 21.967], [6.378, 4.428, 18.324], [8.233, 0.59, 20.159], [9.966, 4.436, 18.341], [1.245, 4.946, 16.371], [1.578, 1.985, 16.041], [2.98, 0.924, 21.97], [8.079, 8.827, 15.789], [1.228, 0.592, 20.16], [4.728, 3.32, 19.955], [6.48, 9.981, 20.447], [9.633, 2.291, 14.648], [6.482, 6.17, 21.966], [2.953, 2.135, 18.28], [8.236, 3.315, 19.957], [8.233, 5.843, 20.155], [8.329, 1.556, 13.426], [4.678, 3.006, 17.796], [4.729, 2.07, 21.539], [4.734, 7.316, 21.545], [9.981, 6.168, 21.971], [9.982, 4.73, 20.443], [6.748, 1.013, 14.405], [1.232, 7.315, 21.549], [3.048, 4.642, 18.261], [6.483, 8.612, 21.919], [2.993, 9.837, 18.267], [4.732, 8.569, 19.963], [6.478, 0.924, 21.968], [1.199, 8.784, 17.82], [2.917, 1.767, 14.577], [6.688, 6.764, 14.84], [8.183, 4.185, 16.371], [8.209, 8.22, 13.185], [3.103, 7.18, 14.857], [5.005, 7.969, 14.46], [1.726, 8.616, 14.191], [2.981, 0.837, 17.001]]}, "structure_after_r2SCAN": {"cell_angstrom": [10.5, 10.5, 27.0], "elements": "O O O Si O O Si O O Si Si Si O O Si Si O Si O Si O Si Si Si O O Si O Si O O O Si Si O O Si O O Si O O Si O O O O O O O O O O Si O Si Si O O Si O O O O O O O O Si O O O O O O O Hf Hf Hf Hf Hf Hf O Hf O Hf O O O O Hf O Hf O O O Hf O O Hf O O O O O O Hf Hf O O O O Hf Hf O O O O O O O O O O Hf O O O O O Hf Hf Hf Hf O Hf O Hf O O O O O Hf Li O O O O In In Li", "tags": "10010000100000111011110111110010001010000100001011110011000110000111010121122221211111121222112222112211111121212121211121222121221122221212122111111111", "positions_angstrom": [[2.45, 10.147, 12.982], [1.394, 6.51, 7.284], [8.62, 4.161, 5.027], [0.613, 6.253, 10.617], [8.257, 10.079, 8.566], [5.277, 7.773, 5.498], [3.845, 8.242, 6.066], [9.301, 0.424, 6.465], [5.072, 8.45, 9.852], [4.896, 7.31, 8.777], [1.675, 0.043, 8.652], [8.517, 4.153, 8.155], [9.757, 8.275, 7.198], [2.667, 0.768, 7.615], [8.111, 9.224, 10.019], [6.806, 3.455, 11.017], [5.493, 3.001, 11.879], [6.628, 7.547, 6.352], [4.125, 6.04, 9.468], [2.919, 0.33, 11.609], [4.008, 2.278, 9.759], [8.134, 7.279, 14.253], [4.367, 3.67, 6.069], [5.447, 9.245, 11.193], [9.403, 9.571, 10.941], [9.72, 5.897, 11.395], [8.244, 6.026, 10.656], [0.364, 8.044, 12.534], [2.022, 5.938, 5.902], [6.277, 7.185, 7.919], [6.908, 9.907, 10.879], [3.202, 4.806, 5.935], [3.911, 0.792, 6.605], [8.727, 9.536, 7.116], [6.449, 2.902, 9.476], [3.847, 7.892, 7.67], [9.575, 8.942, 12.442], [3.892, 2.138, 5.647], [4.679, 3.568, 7.659], [0.535, 7.675, 8.005], [0.061, 2.708, 6.195], [7.03, 5.105, 11.314], [7.195, 4.681, 5.697], [7.486, 8.92, 6.285], [1.434, 8.998, 8.248], [0.747, 5.16, 5.185], [9.596, 10.225, 13.446], [3.81, 9.864, 5.824], [0.069, 7.24, 9.468], [8.068, 2.651, 11.591], [5.328, 8.255, 12.41], [3.004, 1.919, 12.105], [7.202, 4.192, 7.235], [10.064, 4.243, 5.846], [7.906, 7.562, 10.132], [2.89, 5.542, 10.412], [5.148, 2.332, 8.587], [7.341, 6.294, 5.636], [0.371, 0.977, 8.451], [4.002, 2.894, 11.267], [2.076, 0.102, 10.24], [2.702, 7.331, 5.312], [9.688, 4.899, 7.298], [8.979, 2.593, 8.271], [5.714, 4.137, 5.219], [1.434, 5.029, 9.814], [3.452, 4.4, 11.376], [8.45, 5.06, 9.407], [9.943, 1.676, 7.32], [2.098, 6.722, 11.278], [5.21, 1.019, 7.601], [4.465, 10.502, 11.304], [9.946, 0.595, 21.485], [9.93, 9.441, 17.824], [10.195, 1.659, 17.309], [1.197, 2.988, 19.469], [2.95, 4.406, 19.951], [1.197, 1.743, 21.057], [8.203, 6.988, 21.06], [9.772, 5.29, 16.197], [6.449, 4.407, 19.95], [8.29, 2.451, 17.379], [1.019, 9.304, 15.518], [8.35, 8.195, 17.333], [9.358, 6.282, 14.51], [10.288, 0.646, 15.474], [6.393, 1.606, 17.452], [8.208, 8.237, 19.478], [4.653, 4.11, 15.692], [1.199, 5.516, 19.67], [9.95, 9.652, 19.963], [1.2, 8.237, 19.477], [1.332, 2.867, 17.278], [10.259, 7.017, 17.085], [9.953, 8.284, 21.44], [2.948, 8.286, 21.433], [8.198, 1.741, 21.055], [2.946, 3.038, 21.426], [5.036, 6.54, 16.431], [6.498, 5.076, 16.109], [9.947, 3.037, 21.431], [4.698, 0.267, 19.666], [8.293, 0.671, 16.215], [7.873, 6.288, 16.97], [6.466, 9.166, 17.707], [2.701, 7.074, 17.177], [4.529, 8.246, 17.376], [3.101, 5.447, 16.074], [4.7, 5.52, 19.662], [4.904, 9.136, 15.578], [6.446, 3.037, 21.421], [4.534, 1.304, 15.768], [2.946, 9.654, 19.959], [6.261, 0.261, 15.83], [2.953, 5.843, 21.479], [6.317, 4.14, 17.842], [8.2, 0.264, 19.671], [9.926, 4.093, 17.85], [1.218, 4.604, 15.885], [1.54, 1.632, 15.581], [2.948, 0.597, 21.482], [7.986, 8.49, 15.361], [1.196, 0.265, 19.672], [4.696, 2.994, 19.467], [6.448, 9.655, 19.959], [9.567, 2.111, 14.305], [6.45, 5.844, 21.478], [2.919, 1.803, 17.807], [8.204, 2.988, 19.469], [8.201, 5.517, 19.667], [8.35, 1.344, 13.058], [4.629, 2.694, 17.313], [4.697, 1.743, 21.051], [4.701, 6.99, 21.057], [9.949, 5.842, 21.483], [9.95, 4.403, 19.955], [6.755, 0.826, 13.99], [1.2, 6.989, 21.061], [3.028, 4.31, 17.774], [6.451, 8.286, 21.431], [2.963, 9.499, 17.795], [4.699, 8.242, 19.475], [6.446, 0.597, 21.479], [1.171, 8.418, 17.352], [3.024, 1.45, 14.239], [6.758, 6.363, 14.325], [8.152, 3.857, 15.885], [8.266, 8.026, 12.814], [3.092, 6.812, 14.395], [5.048, 7.552, 14.232], [1.864, 8.363, 13.788], [2.938, 0.495, 16.531]]}, "run_times": ["melt and quench of 2 cells with the learned potential PET-MAD, 64 runs (152 atoms): 3,425 to 6,943 s each on 4 vCPUs (AMD EPYC, Intel Xeon).", "r²SCAN relaxation, 128 runs (152 atoms): 103 to 882 s each on 16 vCPUs (AMD EPYC, Intel Xeon).", "HSE06 single point, 4 runs (152 atoms): 341 to 690 s each on 16 vCPUs (AMD EPYC, Intel Xeon)."]}